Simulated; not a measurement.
{"formula": "Sc2PdCuGa4", "space_group": "Amm2", "property": "orbital make-up of the electronic states", "method": {"name": "r²SCAN, with Löwdin's projections of the states", "program": "our DFT code", "known_error": "In our tests on 61 crystals, our DFT code and VASP agreed within 0.05 eV on a centre and 1 point on a share nine times in ten, but another choice of orbitals often changes a share by 10 to 60% of itself, and typically moves a centre by 0.1 eV, or by 0.3 for an early metal's d and 0.7 for a metal's p."}, "notes": ["Our DFT code projects the states on free atoms' orbitals, made orthogonal by Löwdin's method, and our own script averages over energy, so counts and shares are approximate.", "A shell's centre is the mean energy of the middle 80% of its filled states, over all its element's atoms, and its marks are the means around their 10% and 90% points. Its count includes its share of the bonds, so a formally empty shell has one too.", "Energies are from the Fermi level, and states are counted down to −12 eV, or −17 for Sc 3d, Ga 4s and Ga 4p. A shell may have gaps between its marks, so its centre is a mean and needn't be a level. Weight in a distant band can pull a mark far out, and the centre too.", "Densities of states are of both spins, and are converged to about 5%, except beside narrow peaks and in dips. Those at the Fermi level are averaged over about 0.1 eV, so beside a steep edge they take in its tail.", "The rest of the states lies in shells that aren't named, such as most elements' outer s, or in no orbital, as between the atoms. Most metals' empty p shells aren't projected on, so their neighbours' counts and shares take in part of that weight.", "The d shell of Sc is wide enough to take in part of the neighbours' states, so its weight in the filled states and at the Fermi level can be too high."], "structure": {"cell": {"a": 6.405, "b": 4.183, "c": 9.737}, "sites": [["Sc", "2a", 0, 0, 0], ["Sc", "2b", 0.5, 0, 0.1642], ["Pd", "2a", 0, 0, 0.2859], ["Cu", "2b", 0.5, 0, 0.8786], ["Ga", "4c", 0.2051, 0, 0.7107], ["Ga", "4c", 0.3036, 0, 0.4542]], "relaxed_in": "r²SCAN", "starting_structure": "a calculated one from the Open Quantum Materials Database"}, "values": {"filled_shells": {"Sc 3d": {"electrons_per_atom": 1.8, "centre_eV": -2.06, "lower_mark_eV": -6.1, "upper_mark_eV": -0.3}, "Pd 4d": {"electrons_per_atom": 9.2, "centre_eV": -4.03, "lower_mark_eV": -5.4, "upper_mark_eV": -2.5}, "Cu 3d": {"electrons_per_atom": 9.6, "centre_eV": -3.75, "lower_mark_eV": -4.5, "upper_mark_eV": -2.9}, "Ga 4s": {"electrons_per_atom": 1.1, "centre_eV": -7.04, "lower_mark_eV": -9.7, "upper_mark_eV": -2.4}, "Ga 4p": {"electrons_per_atom": 2.4, "centre_eV": -3.36, "lower_mark_eV": -7.7, "upper_mark_eV": -0.8}}, "states_at_the_fermi_level_per_eV_per_atom": 0.29, "mean_states_per_eV_per_atom_in_ranges_from_the_fermi_level": {"−1.5 to 0 eV": 0.44, "−0.3 to 0 eV": 0.29, "0 to 0.3 eV": 0.31, "0 to 1.5 eV": 0.47}, "shares_at_the_fermi_level_percent": {"Sc 3d": 54, "Ga 4p": 30, "Pd 4d": 4, "Cu 3d": 3, "Ga 4s": 3, "the rest": 5}, "states_at_the_fermi_level_per_eV_per_atom_of_its_element": {"Sc 3d": 0.62, "Pd 4d": 0.1, "Cu 3d": 0.079, "Ga 4s": 0.018, "Ga 4p": 0.17}}, "ground_state": {"method": "r²SCAN", "program": "our DFT code", "energy_above_hull_meV_per_atom": 4, "magnetic_order": "none"}, "notes_on_the_results": {"notes": ["Within 1.5 eV of the Fermi level the density of states, per eV and atom and averaged over about 0.1 eV, is highest (0.87) at the upper end of that range. Within 1.5 eV of the Fermi level it is lowest (0.27) at +0.05 eV."]}, "run_times": {"this_property": ["Our DFT code, r²SCAN single point with density of states (8 atoms, 486 k-points, 2,890-point k-mesh for the density of states): 51 s on 16 vCPUs (AMD EPYC)."]}}